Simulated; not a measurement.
{"formula": "InGaTe3", "space_group": "Cc", "property": "second-order optical susceptibility", "method": {"name": "r²SCAN perturbation theory to third order, for the electrons at low frequency with the ions held, on the structure from r²SCAN+rVV10", "program": "The DFT code, with our own scripts for the figures over directions", "known_error": "In our tests on CdTe, ZnGeP₂, GaAs and ZnO, whose gaps in r²SCAN are under 1.5 eV, the largest entries were 1.2, 1.2, 1.35 and 3.2 times those measured with infrared light (ZnO's by Zu et al., arXiv:2304.14532), and a smaller entry was far rougher."}, "notes": ["The response has local fields but no excitons, and keeps r²SCAN's own gap, which is about 1.0 eV on its k-mesh, though a mesh can miss the band edges.", "d is half of χ⁽²⁾, in Voigt's notation with x along a, y along b and z normal to both. Symmetry, and Kleinman's at low frequency, gives the entries that aren't listed, and all change sign in the inverted crystal.", "A powder's d is Kurtz and Perry's root mean square over orientations, which ignores phase matching. The largest d is a size, without its sign.", "The values leave out spin–orbit coupling.", "The remaining notes are on the crystal's structure and ground state.", "Without spin–orbit coupling, a narrow gap in r²SCAN+rVV10 of a compound of Sb, Te, Hg or Tl can be too wide as well as too narrow.", "With spin–orbit coupling a gap in r²SCAN+rVV10 is usually too narrow, so it needn't be nearer the real one than the gap without."], "structure": {"cell": {"a": 7.439, "b": 12.891, "c": 7.454, "beta": 110.14}, "sites": [["In", "4a", 0, 0.0895, 0], ["Ga", "4a", 0.0264, 0.2515, 0.5003], ["Te", "4a", 0.1097, 0.4162, 0.3521], ["Te", "4a", 0.1444, 0.2715, 0.8813], ["Te", "4a", 0.18, 0.085, 0.4014]], "relaxed_in": "r²SCAN+rVV10", "starting_structure": "a calculated one, made by putting other elements into a structure from the Materials Project or the Crystallography Open Database and relaxing it with the learned potential PET-OMat"}, "values": {"powder_d_pm_per_V": 142, "largest_d_with_pump_and_harmonic_polarised_alike_pm_per_V": 277, "light_polarised_for_that_d": "at θ = 2° from z and φ = 0° from x", "d_pm_per_V": {"d33": 276, "d12": 121, "d32": -82.3, "d11": -68.8, "d31": -66.6, "d13": 11.9}, "refractive_indices_for_light_polarised": {"along b": 3.024, "at θ = 73° from z and φ = 180° from x": 3.077, "at θ = 17° from z and φ = 0° from x": 3.196}, "miller_ratio_pm_per_V": 0.223}, "ground_state": {"method": "r²SCAN+rVV10", "program": "dft", "energy_above_hull_meV_per_atom": 3, "magnetic_order": "none"}, "notes_on_the_results": {"notes": ["Miller's ratio is the powder's d over the cube of the mean linear susceptibility. The run bounds its own numerical error at 0.98 pm/V in an entry of d."]}, "run_times": {"this_property": ["r²SCAN DFPT Raman tensors and χ⁽²⁾ with their ground state (10 atoms, 3×3×3 k-mesh, 6×6×6 k-mesh for the density and further k-points of its own for the field's response): 41 min on 16 vCPUs (Intel Xeon)."]}}